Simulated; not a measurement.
{"compound": "Zn(C10H23B2N2)2", "formula": "C20H46B4N4Zn", "g_per_mol": 451.2, "ligands_with_charges_guessed_from_their_bond_lengths": {"C10H23B2N2": "CB1[C-](C)B(C)N(C(C)C)N1C(C)C, bound by 1 B and 1 C"}, "crystal": "The start is a measured structure (at 203 K, Roland Roesler et al., 2005, doi:10.1039/b508152a; COD 7100229). Some of its sites were disordered, and only one of each was kept. As it's used here, it's in P-1 and is made of molecules, with 3 C20H46B4N4Zn in a primitive cell.", "method": "Plane-wave PAW DFT in VASP 6.6.1, at 520 eV, without spin–orbit coupling. rev-vdW-DF2 relaxed the crystal, with its cell and in its starting symmetry unless a mode at Γ proved clearly unstable, and the free molecule. r²SCAN-D4, r²SCAN+rVV10 and, in all but the dearest crystals, PBE0-D4 are single points on those structures. The compound is taken to stay this crystal and to evaporate whole: melting, other crystal forms, the loss of a ligand and decomposition weren't calculated, so a value doesn't show that it can be sublimed. Each molecule is in a cube that keeps it over 9 Å from its images, with a dipole correction. The crystal's k-mesh is 2×1×1 for its energies, in a primitive cell of 9.9×14.9×15.1 Å, and repeats over at least 10.5 Å for its relaxation. PBE0's exact exchange is cut off at 7 Å in both phases. No larger or smaller molecule was tried in the vapour. Its vibrations weren't calculated, so it has no vapour pressure, and the crystal's stability is untested.", "known_errors": ["In a check against measurements, rev-vdW-DF2 met our marks for enthalpies and temperatures, but missed our mark for changes between like compounds. They're mostly halides, carbonyls, cyclopentadienyls and β-diketonates, with no amide or alkoxide. Some vibrations, single points and gases' shapes were redone after its first scores.", "On 69 measured crystals the enthalpy's mean error was 13% in rev-vdW-DF2, 13% in r²SCAN-D4, 19% in r²SCAN+rVV10 and 11% in PBE0-D4, with biases of +8%, +3%, +17% and +3%. Part of that is the measurements', as two of one compound differ by 13% on average, in the 39 that have several. In rev-vdW-DF2 the change between 92 like pairs was off by 14 kJ/mol (81% of its mean size), with the right sign in 40 of the 53 changes of 10 kJ/mol or more.", "On 29, the kelvins at which a measured pressure is reached were off by 8%, 12%, 8% and 12%, in that order of methods, and the pressures by a mean 1.0, 1.6, 1.0 and 1.7 powers of ten. For the 16 metal-organics, hypothetical packings included, log10 of the calculated pressure over the measured one averaged +1.2, +1.9, +0.1 and +2.4, and 9 M(acac)3's entropies of sublimation were 12 to 20% too high, which r²SCAN+rVV10's high enthalpies offset.", "Hypothetical packings were off by 24% in 25 enthalpies and 15% in 6 temperatures, in rev-vdW-DF2. The worst temperature, ZrBr4's, was off by -44%.", "A second DFT program, our DFT code, repeated 44 early crystals' static energies on the same structures. It differed by a mean 1.5% in r²SCAN+rVV10, but was always lower in rev-vdW-DF2: by 4 to 7% for compounds with carbon, and by up to 18% for halides.", "In small crystals, 680 eV (six tested) or finer grids (five) moved the static energies by 0.6% at most. Another 3 Å on the least vacuum and the mesh's least repeat (eleven) moved them by up to 0.3%, or 2% in SbI3. A larger cell for the vibrations moved six crystals' entropies by up to 1.6%, and their lowest optical modes by up to 7%, but in 39 whose first cell had forces of over 0.04 eV/Å it moved the entropy by up to 6%, and in 17 of those a low mode by 10 to 58%. ", "For a random 30 early molecules of over 35 atoms, a longer search of the gas's shapes, from another seed, gained at most 0.6 kJ/mol (0.3% of the static energy). "], "spin": {"net_unpaired_electrons": "0", "about": "No other spin of the crystal's own molecule was calculated."}, "sublimation": [{"change": "Zn(C10H23B2N2)2, crystal → Zn(C10H23B2N2)2, gas", "static_energy_kJ_per_mol": {"rev-vdW-DF2": 146.7, "r²SCAN-D4": 124.3, "r²SCAN+rVV10": 147.5, "PBE0-D4": 116.2, "range": "31.3 kJ/mol, 23% of their mean size"}, "enthalpy_at_298_K_kJ_per_mol_guessed_as_2RT_less": {"rev-vdW-DF2": 141.7, "r²SCAN-D4": 119.3, "r²SCAN+rVV10": 142.6, "PBE0-D4": 111.2, "range": "31.4 kJ/mol, 24% of their mean size"}}], "parts_of_the_first_static_energy_kJ_per_mol": {"parting_the_rigid_molecules_in_rev-vdW-DF2": 155.3, "their_relaxing_in_the_gas_in_rev-vdW-DF2": -8.6, "the_D4_term_of_r²SCAN-D4": 90.5, "the_D4_term_of_PBE0-D4": 140.7}, "in_rev-vdW-DF2": {"mean_bonds_Å": {"measured": {"Zn–B": 2.456, "Zn–C": 2.002}, "relaxed_crystal": {"Zn–B": 2.425, "Zn–C": 2.017}, "gas": {"Zn–B": 2.43, "Zn–C": 2.014}}, "crystal": {"density_g_per_cm3": 1.168, "short_contacts_between_molecules_Å": {"B···H": 2.74, "C···H": 2.66, "C···B": 3.4}, "space_group": "P-1", "hall_symbol": "-P 1", "cell_Å_and_degrees": [9.914, 14.937, 15.05, 113.941, 99.249, 101.334], "fractional_sites": "Zn 0.4652 0.6473 0.3160; Zn 0.0000 0.0000 0.0000; N 0.7685 0.7538 0.3579; N 0.2327 0.6989 0.4083; N 0.7242 0.6686 0.2587; N 0.1850 0.5914 0.3403; N 0.7040 0.9694 0.8903; N 0.7462 0.0615 0.9840; C 0.7467 0.8001 0.5447; C 0.3668 0.8774 0.4206; C 0.6098 0.4630 0.1738; C 0.1476 0.4704 0.1422; C 0.7107 0.8928 0.3188; C 0.9718 0.8941 0.3695; C 0.0926 0.7291 0.5389; C 0.3452 0.7096 0.5759; C 0.6671 0.6236 0.0770; C 0.9170 0.6440 0.1718; C 0.1481 0.4198 0.3335; C 0.9418 0.4964 0.3298; C 0.5943 0.5375 0.4164; C 0.3139 0.7019 0.1675; C 0.8184 0.8606 0.3760; C 0.2389 0.7405 0.5161; C 0.7817 0.6787 0.1779; C 0.1033 0.5183 0.3686; C 0.6325 0.6089 0.3701; C 0.2960 0.6792 0.2552; C 0.7040 0.7750 0.8173; C 0.8414 0.1181 0.1830; C 0.5205 0.9844 0.7623; C 0.7888 0.0338 0.7734; C 0.5622 0.1528 0.0196; C 0.8217 0.2499 0.0551; C 0.8328 0.8667 0.0740; C 0.6666 0.9684 0.7915; C 0.7015 0.1509 0.9880; C 0.8172 0.9312 0.0190; B 0.7175 0.7232 0.4289; B 0.2996 0.7567 0.3622; B 0.6544 0.5762 0.2626; B 0.2073 0.5749 0.2430; B 0.7413 0.8874 0.9058; B 0.8023 0.0413 0.0663; H 0.8599 0.8456 0.5811; H 0.7171 0.7583 0.5880; H 0.6844 0.8559 0.5565; H 0.2921 0.9183 0.4539; H 0.4012 0.9083 0.3700; H 0.4624 0.9018 0.4835; H 0.6850 0.4483 0.1267; H 0.5040 0.4424 0.1219; H 0.6015 0.4074 0.2051; H 0.0374 0.4279 0.1318; H 0.2125 0.4172 0.1376; H 0.1478 0.4853 0.0761; H 0.7478 0.9762 0.3450; H 0.6064 0.8746 0.3341; H 0.6951 0.8555 0.2366; H 0.0074 0.9781 0.4005; H 0.9840 0.8619 0.2924; H 0.0442 0.8714 0.4145; H 0.0176 0.7434 0.4873; H 0.1048 0.7855 0.6168; H 0.0435 0.6532 0.5324; H 0.4517 0.7293 0.5639; H 0.3135 0.6273 0.5545; H 0.3547 0.7510 0.6573; H 0.7094 0.6395 0.0199; H 0.5717 0.6505 0.0838; H 0.6342 0.5402 0.0494; H 0.9655 0.6613 0.1174; H 0.8922 0.5609 0.1465; H 0.9967 0.6830 0.2459; H 0.2649 0.4369 0.3586; H 0.1140 0.3750 0.2510; H 0.0988 0.3715 0.3656; H 0.9098 0.5673 0.3548; H 0.8831 0.4466 0.3573; H 0.9079 0.4567 0.2468; H 0.6908 0.5195 0.4439; H 0.5152 0.4636 0.3625; H 0.5520 0.5710 0.4821; H 0.2160 0.7157 0.1354; H 0.3317 0.6380 0.1048; H 0.4031 0.7706 0.1892; H 0.8225 0.9028 0.4564; H 0.2846 0.8233 0.5420; H 0.8106 0.7601 0.1962; H 0.1315 0.5532 0.4513; H 0.5902 0.7446 0.7744; H 0.7660 0.7696 0.7614; H 0.7260 0.7212 0.8468; H 0.7662 0.1635 0.2039; H 0.8436 0.0750 0.2277; H 0.9484 0.1739 0.2103; H 0.4878 0.9568 0.6799; H 0.4393 0.9399 0.7825; H 0.5194 0.0646 0.7977; H 0.7590 0.0260 0.6964; H 0.8183 0.1158 0.8262; H 0.8841 0.0073 0.7816; H 0.5255 0.2166 0.0158; H 0.5770 0.1631 0.0976; H 0.4772 0.0808 0.9702; H 0.7912 0.3144 0.0483; H 0.8440 0.2668 0.1350; H 0.9209 0.2454 0.0315; H 0.8921 0.9127 0.1543; H 0.7259 0.8252 0.0719; H 0.8865 0.8079 0.0402; H 0.6551 0.8882 0.7396; H 0.6823 0.1449 0.9118"}, "gas": {"Zn(C10H23B2N2)2": {"search": "The learned potential OrbMol-v2 relaxed 40 shaken starts, with any groups turned, and no other isomer tried. DFT relaxed the shape that it has in the crystal's start, and the potential's lowest. They ended within 0.3 kJ/mol.", "ligand_atoms_at_bonding_distance": "Zn has 2 B and 2 C", "dipole_D": 1.06, "structure_Å": "Zn -0.275 -0.001 -0.049; N 1.280 1.426 -2.131; N 0.473 -1.417 2.446; N -0.100 1.803 -2.266; N -0.864 -1.808 2.093; C 2.815 -0.709 -1.762; C 2.018 0.735 2.630; C -2.470 0.567 -2.678; C -3.242 -0.598 1.652; C 1.868 3.183 -0.439; C 2.896 3.269 -2.792; C 1.777 -3.244 3.632; C 1.632 -3.164 1.068; C -1.699 3.698 -2.331; C -0.346 3.054 -4.391; C -2.366 -3.720 1.601; C -1.821 -3.066 4.002; C -0.403 -2.049 -2.184; C -1.159 2.040 1.903; C 2.298 2.391 -1.680; C 1.594 -2.370 2.379; C -0.387 3.117 -2.860; C -1.326 -3.126 2.552; C -0.019 -0.595 -1.957; C -0.705 0.591 1.827; B 1.406 -0.003 -1.955; B 0.638 0.014 2.322; B -0.929 0.617 -2.307; B -1.667 -0.630 1.841; H 2.738 -1.801 -1.889; H 3.248 -0.541 -0.758; H 3.566 -0.353 -2.488; H 2.473 0.385 3.572; H 1.890 1.826 2.721; H 2.775 0.573 1.840; H -2.697 1.025 -3.656; H -3.112 1.079 -1.941; H -2.817 -0.478 -2.728; H -3.790 -1.060 2.491; H -3.581 -1.115 0.738; H -3.596 0.443 1.576; H 2.724 3.753 -0.046; H 1.526 2.496 0.350; H 1.057 3.897 -0.643; H 3.821 3.740 -2.423; H 2.230 4.075 -3.129; H 3.153 2.650 -3.664; H 1.708 -2.624 4.538; H 2.778 -3.705 3.609; H 1.043 -4.058 3.717; H 1.578 -2.480 0.208; H 0.807 -3.887 0.978; H 2.577 -3.725 0.998; H -1.789 4.747 -2.654; H -1.721 3.670 -1.231; H -2.575 3.157 -2.709; H -0.439 4.062 -4.828; H -1.170 2.435 -4.777; H 0.604 2.615 -4.733; H -2.004 -3.690 0.561; H -3.324 -3.188 1.649; H -2.551 -4.770 1.874; H -1.054 -2.618 4.652; H -2.050 -4.075 4.381; H -2.734 -2.456 4.075; H 0.298 -2.757 -1.712; H -0.403 -2.278 -3.265; H -1.412 -2.296 -1.811; H -1.537 2.267 2.916; H -1.978 2.278 1.202; H -0.345 2.757 1.703; H 3.121 1.734 -1.355; H 2.472 -1.704 2.360; H 0.404 3.801 -2.530; H -0.462 -3.801 2.520"}}}, "run_times": ["r²SCAN single point on a molecule, to choose its spin, in VASP (75 atoms): 59 s on 32 vCPUs (AMD EPYC).", "rev-vdW-DF2 relaxation of a crystal and its cell in VASP (225 atoms): 1,718 s on 32 vCPUs (AMD EPYC).", "single points on a crystal, up to r²SCAN+rVV10, in VASP (225 atoms): 637 s on 32 vCPUs (AMD EPYC).", "single points on a crystal, up to PBE0, in VASP (225 atoms): 3,196 s on 32 vCPUs (AMD EPYC).", "rev-vdW-DF2 single point on a molecule in its crystal's shape, in VASP, 2 runs (75 atoms): 117 to 124 s each on 32 vCPUs (AMD EPYC).", "a search of a molecule's shapes, with the learned potential OrbMol-v2 (75 atoms): 382 s on 8 vCPUs (AMD EPYC).", "rev-vdW-DF2 relaxation of a molecule in VASP, 2 runs (75 atoms): 483 to 809 s each on 32 vCPUs (AMD EPYC, Intel Xeon).", "single points on a molecule, up to r²SCAN+rVV10, in VASP (75 atoms): 625 s on 32 vCPUs (AMD EPYC).", "single points on a molecule, up to PBE0, in VASP (75 atoms): 483 s on 32 vCPUs (Intel Xeon)."]}